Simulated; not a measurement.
{"material": "P6₃/mmc PtSn(10-11) on Pm-3m YAg(110)", "family": "joints between two conductors", "design": {"substrate": "YAg", "film": "PtSn", "fit": 1}, "method": "One abrupt interface between two stoichiometric slabs in vacuum, at 0 K, with the film strained to the substrate. Indices are on the axes of each space group's standard setting. Each crystal was relaxed beforehand in r²SCAN+rVV10 in VASP. The learned potential PET-MAD ranked its faces and endings, and with D3 chose the arrangement, and but for magnetic metals and some other magnets set the film's thinning and inner displacements and each slab's far face, which DFT holds as they are. r²SCAN+rVV10 in our DFT code (PAW, 480 eV, dipole correction) relaxed up to 6 Å on each side of the interface, and the same atoms of each slab alone, for up to three pairs of endings. The values are those of the pair with the highest work of separation less the cost of its two cuts, which is the potential's less what the bare slabs gain in DFT.", "check_against_measurements": {"summary": "The works were compared with published values for 30 pairs. The 6 pairs of solid elements, whose values rest on estimated surface energies, were 0.27 J/m² off (root mean square), but the 24 of a metal on a carbide, nitride or boride, mostly measured as liquid drops and then raised by 28% (the median by which the solid metals' calculated surface energies exceed their liquids' measured surface tensions), were 1.3 J/m² too high on average, and their differences hardly beat predicting none (1.15 against 1.26 J/m²). The work functions of 41 faces, nearly all of elements, were 0.31 eV off, and 0.11 eV too low on average. Works between other compounds, and the distance, are unchecked. About a fifth of the library was added after this comparison: most of its magnets, ordered alloys and semimetals, every crystal of over 24 atoms, and those with Pr, Nd or a noble gas.", "properties": {"work of separation": {"bar": "missed, with an error in a change of 1.18 J/m², against a bar of 0.45 and 1.44 for predicting no change", "least_change_taken_as_resolved": "1.45 J/m²"}, "contact potential": {"bar": "missed, with an error in a change of 0.41 eV, against a bar of 0.30 and 0.82 for predicting no change", "least_change_taken_as_resolved": "0.45 eV"}}}, "warnings": ["Nothing tests how far the two crystals would react in time, or whether this interface could be grown. Other faces, endings or oxygen contents can give very different values."], "caution": "Some of these results are doubtful; see the notes after them.", "substrate": {"formula": "YAg", "space_group": "Pm-3m", "lattice_lengths_A": [3.61, 3.61, 3.61], "face": "(110)", "cells_in_the_ending": 1, "outer_planes_before_relaxing": "YAg, YAg at 2.6 Å", "on_the_relaxed_bare_face": "each element's outermost atom lies at a depth of 0.0 Å for Y and 0.3 Å for Ag", "bare_work_function_eV": 3.42}, "film": {"formula": "PtSn", "space_group": "P6_3/mmc", "lattice_lengths_A": [4.128, 4.128, 5.466], "face": "(10-11)", "cells_in_the_ending": 1, "outer_planes_before_relaxing": "Pt, PtSn at 1.4 Å, Sn at 1.7 Å, Pt at 3.0 Å", "on_the_relaxed_bare_face": "each element's outermost atom lies at a depth of 0.0 Å for Pt and 1.0 Å for Sn", "note": "The lattice lengths are the unstrained crystal's, and the bare levels the strained film's.", "bare_work_function_eV": 4.81}, "fit": "5 cells of PtSn(10-11) on 7 of YAg(110), with [01-1-1] along [1-1-2], in 129.0 Å² and 150 atoms; the film is strained by +0.5% and −4.8% in the plane and +2.8% along its normal", "values": {"work_of_separation_J_per_m2": 3.06, "shortest_distance_across_A": 2.61, "contact_potential_eV": 1.39}, "standard_errors": {}, "definitions": {"work_of_separation_J_per_m2": "The energy to part the interface into two relaxed slabs, with the film still strained.", "shortest_distance_across_A": "The shortest distance between an atom of the substrate and one of the film.", "contact_potential_eV": "The film's work function less the substrate's, on the bare faces that join."}, "search": ["the learned potential PET-MAD, with D3's dispersion, relaxed 32 placings of 2 pairs of endings, and has a work of separation of 3.06 J/m² for this one", "YAg ends, before relaxing and in one cell of its face, in YAg, YAg at 2.6 Å", "PtSn ends, before relaxing and in one cell of its face, in Pt, PtSn at 1.4 Å, Sn at 1.7 Å, Pt at 3.0 Å"], "other_endings": ["in the same DFT with PtSn ending in PtSn, Sn at 0.5 Å, Pt at 1.7 Å, PtSn at 3.1 Å, which ranks 0.57 J/m² behind: contact potential +1.14 eV and work of separation 2.49 J/m², with a bare work function of 4.56 eV for PtSn and Pt–Y nearest across (its joined cell's furthest atom, of Ag, moved 0.52 Å)"], "bonding": "shortest distance across 2.61 Å (Pt–Ag, the film's atom first); contacts within 1.17 times their covalent radii and 0.7 Å of both atoms' shortest: Pt–Ag 10.1 per nm² at 2.61–3.16 Å, Pt–Y 16.3 per nm² at 2.65–3.29 Å, Sn–Y 7.8 per nm² at 3.12–3.34 Å, Sn–Ag 3.1 per nm² at 3.17–3.29 Å", "structure": {"cell_A": [[-7.22, 5.105, 0.0], [-10.83, -10.211, 0.0], [0.0, 0.0, 35.84]], "symbols": "Y Ag Y Ag Y Ag Y Ag Y Ag Y Ag Y Ag Y Ag Y Ag Y Ag Y Ag Y Ag Y Ag Y Ag Y Ag Y Ag Y Ag Y Ag Y Ag Y Ag Y Ag Y Ag Y Ag Y Ag Y Ag Y Ag Y Ag Y Ag Y Ag Y Ag Y Ag Y Ag Y Ag Y Ag Y Ag Sn Pt Sn Pt Sn Pt Sn Pt Sn Pt Sn Pt Sn Pt Sn Pt Sn Pt Sn Pt Sn Pt Sn Pt Sn Pt Sn Pt Sn Pt Sn Pt Sn Pt Sn Pt Sn Pt Sn Pt Sn Pt Sn Pt Sn Pt Sn Pt Sn Pt Sn Pt Sn Pt Sn Pt Sn Pt Sn Pt Sn Pt Sn Pt Sn Pt Sn Pt Sn Pt Sn Pt Sn Pt Sn Pt Sn Pt Sn Pt", "substrate_atoms": 70, "positions_from_the_learned_potential_A": [[-14.44, -5.11, 6.53], [-12.64, -2.56, 6.74], [-14.44, -2.56, 9.11], [-12.63, -5.11, 9.0], [-14.44, -5.11, 11.64], [-12.64, -2.55, 11.64], [-14.58, -2.49, 14.14], [-12.61, -5.01, 14.46], [-14.03, -4.61, 17.2], [-12.83, -2.22, 16.38], [-10.83, -5.11, 6.53], [-9.03, -2.56, 6.74], [-10.83, -2.56, 9.11], [-9.02, -5.11, 9.0], [-10.83, -5.11, 11.64], [-9.02, -2.55, 11.64], [-10.95, -2.59, 14.03], [-9.07, -5.09, 14.15], [-10.32, -5.21, 17.2], [-8.87, -2.91, 15.91], [-10.83, -0.0, 6.53], [-9.03, 2.55, 6.74], [-3.61, -2.56, 9.11], [-9.02, -0.0, 9.0], [-10.83, 0.0, 11.64], [-9.02, 2.55, 11.64], [-3.55, -2.61, 14.34], [-9.01, -0.25, 14.24], [-10.54, -0.85, 17.21], [-8.75, 1.61, 16.26], [-7.22, -5.11, 6.53], [-5.42, -2.56, 6.74], [-7.22, -2.56, 9.11], [-12.63, -0.0, 9.0], [-7.22, -5.11, 11.64], [-5.42, -2.55, 11.64], [-6.96, -2.55, 14.01], [-12.55, -0.04, 14.38], [-6.7, -4.71, 17.31], [-4.29, -2.77, 17.37], [-7.22, -0.0, 6.53], [-5.42, 2.55, 6.74], [-7.22, 2.55, 9.11], [-5.41, -0.0, 9.0], [-7.22, 0.0, 11.64], [-5.42, 2.55, 11.64], [-7.22, 2.52, 14.0], [-5.25, 0.03, 14.35], [-7.03, -0.87, 17.37], [-5.94, 1.77, 16.56], [-3.61, -0.0, 6.53], [-12.64, -7.66, 6.74], [-3.61, 2.55, 9.11], [-1.8, -0.0, 9.0], [-3.61, 0.0, 11.64], [-12.64, -7.66, 11.64], [-14.52, -7.42, 14.7], [-1.88, 0.06, 14.26], [-3.37, 0.21, 17.22], [-12.21, -7.62, 16.87], [-7.22, 5.1, 6.53], [-9.03, -7.66, 6.74], [-10.83, -7.66, 9.11], [-16.24, -5.11, 9.0], [0.0, 0.0, 11.64], [-9.02, -7.66, 11.64], [-11.02, -7.59, 14.07], [-16.35, -4.97, 14.18], [-6.58, 4.64, 17.05], [-9.39, -8.03, 16.32], [-3.88, -2.42, 29.31], [-6.01, -0.69, 28.95], [-7.2, -3.0, 28.85], [-3.7, -0.29, 27.58], [-6.0, -0.65, 26.24], [-7.34, -2.98, 25.99], [-2.87, -2.25, 25.8], [-5.14, -2.6, 24.49], [-7.43, -3.0, 23.2], [-2.95, -2.23, 22.99], [-4.97, -0.47, 22.77], [-7.23, -0.8, 21.5], [-3.2, -2.25, 20.3], [-5.01, -0.49, 19.48], [-6.41, -2.77, 19.9], [-8.8, 3.52, 18.13], [-10.38, -1.4, 29.31], [-5.29, -4.77, 28.95], [-13.7, -1.98, 28.85], [-10.2, 0.73, 27.58], [-5.28, -4.73, 26.24], [-13.83, -1.96, 25.99], [-9.37, -1.23, 25.8], [-11.64, -1.58, 24.49], [-13.92, -1.96, 23.18], [-9.47, -1.25, 22.99], [-11.5, 0.53, 22.72], [-6.56, -4.99, 21.43], [-9.68, -1.3, 20.35], [-11.71, 0.49, 19.66], [-12.95, -1.84, 19.65], [-9.19, 0.85, 18.8], [-9.66, -5.49, 29.31], [-11.79, -3.75, 28.95], [-12.97, -6.06, 28.85], [-9.48, -3.36, 27.58], [-11.78, -3.71, 26.24], [-13.11, -6.05, 25.99], [-8.64, -5.32, 25.8], [-10.92, -5.67, 24.49], [-13.2, -6.0, 23.16], [-8.78, -5.31, 22.92], [-10.84, -3.57, 22.7], [-13.1, -3.92, 21.35], [-8.96, -5.35, 20.19], [-11.03, -3.65, 19.58], [-12.5, -5.98, 19.58], [-8.65, -3.05, 18.52], [-16.16, -4.46, 29.31], [-11.07, -7.83, 28.95], [-1.42, 0.06, 28.85], [-8.76, -7.44, 27.58], [-11.06, -7.79, 26.24], [-1.56, 0.08, 25.99], [-15.14, -4.3, 25.8], [-17.41, -4.65, 24.49], [-1.63, 0.12, 23.17], [-15.27, -4.25, 22.94], [-10.09, -7.63, 22.74], [-12.31, -7.95, 21.38], [-15.53, -4.09, 20.18], [-10.34, -7.58, 19.28], [-0.75, 0.29, 19.79], [-7.89, -7.09, 18.22], [-4.6, 1.66, 29.31], [-6.74, 3.4, 28.95], [-7.92, 1.08, 28.85], [-15.25, -6.42, 27.58], [-6.73, 3.44, 26.24], [-8.06, 1.1, 25.99], [-3.59, 1.83, 25.8], [-5.86, 1.48, 24.49], [-8.16, 1.1, 23.21], [-3.67, 1.87, 22.98], [-5.71, 3.62, 22.74], [-7.97, 3.22, 21.44], [-3.84, 1.82, 20.23], [-5.77, 3.73, 19.85], [-6.9, 1.33, 19.82], [-14.79, -7.08, 17.81]], "relaxed_positions_A": [[-14.44, -5.11, 6.53], [-12.64, -2.56, 6.74], [-14.44, -2.56, 9.11], [-12.63, -5.11, 9.0], [-14.44, -5.11, 11.64], [-12.64, -2.55, 11.64], [-14.6, -2.47, 14.3], [-12.62, -4.99, 14.49], [-14.12, -4.72, 17.23], [-12.67, -2.43, 16.46], [-10.83, -5.11, 6.53], [-9.03, -2.56, 6.74], [-10.83, -2.56, 9.11], [-9.02, -5.11, 9.0], [-10.83, -5.11, 11.64], [-9.02, -2.55, 11.64], [-10.92, -2.57, 14.0], [-9.08, -5.07, 14.15], [-10.35, -5.22, 17.24], [-8.94, -2.89, 15.94], [-10.83, -0.0, 6.53], [-9.03, 2.55, 6.74], [-3.61, -2.56, 9.11], [-9.02, -0.0, 9.0], [-10.83, 0.0, 11.64], [-9.02, 2.55, 11.64], [-3.56, -2.61, 14.32], [-9.0, -0.2, 14.28], [-10.56, -0.71, 17.16], [-8.75, 1.76, 16.29], [-7.22, -5.11, 6.53], [-5.42, -2.56, 6.74], [-7.22, -2.56, 9.11], [-12.63, -0.0, 9.0], [-7.22, -5.11, 11.64], [-5.42, -2.55, 11.64], [-7.02, -2.57, 14.03], [-12.56, -0.07, 14.41], [-6.72, -4.8, 17.26], [-4.35, -2.76, 17.34], [-7.22, -0.0, 6.53], [-5.42, 2.55, 6.74], [-7.22, 2.55, 9.11], [-5.41, -0.0, 9.0], [-7.22, 0.0, 11.64], [-5.42, 2.55, 11.64], [-7.23, 2.51, 13.97], [-5.26, -0.01, 14.22], [-7.1, -0.88, 17.4], [-5.92, 1.62, 16.43], [-3.61, -0.0, 6.53], [-12.64, -7.66, 6.74], [-3.61, 2.55, 9.11], [-1.8, -0.0, 9.0], [-3.61, 0.0, 11.64], [-12.64, -7.66, 11.64], [-14.52, -7.45, 14.61], [-1.9, 0.05, 14.18], [-3.36, 0.17, 17.1], [-12.3, -7.52, 16.84], [-7.22, 5.1, 6.53], [-9.03, -7.66, 6.74], [-10.83, -7.66, 9.11], [-16.24, -5.11, 9.0], [0.0, 0.0, 11.64], [-9.02, -7.66, 11.64], [-10.99, -7.59, 14.08], [-16.37, -4.98, 14.21], [-6.64, 4.42, 17.07], [-9.58, -8.19, 16.44], [-3.86, -2.46, 29.32], [-5.99, -0.72, 28.95], [-7.17, -3.03, 28.85], [-3.68, -0.33, 27.59], [-5.98, -0.68, 26.25], [-7.31, -3.02, 26.0], [-2.85, -2.29, 25.8], [-5.12, -2.64, 24.5], [-7.4, -3.02, 23.19], [-2.92, -2.24, 23.05], [-4.95, -0.48, 22.77], [-7.21, -0.81, 21.52], [-3.25, -2.28, 20.38], [-4.99, -0.5, 19.38], [-6.42, -2.77, 19.89], [-8.91, 3.55, 18.28], [-10.36, -1.44, 29.32], [-5.27, -4.8, 28.95], [-13.67, -2.01, 28.85], [-10.18, 0.69, 27.59], [-5.26, -4.77, 26.25], [-13.81, -2.0, 26.0], [-9.34, -1.27, 25.8], [-11.62, -1.62, 24.5], [-13.91, -1.97, 23.18], [-9.45, -1.27, 22.99], [-11.48, 0.51, 22.71], [-6.55, -5.0, 21.43], [-9.64, -1.29, 20.31], [-11.72, 0.52, 19.64], [-12.96, -1.82, 19.61], [-9.19, 0.89, 18.82], [-9.63, -5.52, 29.32], [-11.77, -3.78, 28.95], [-12.95, -6.1, 28.85], [-9.46, -3.39, 27.59], [-11.76, -3.74, 26.25], [-13.09, -6.08, 26.0], [-8.62, -5.35, 25.8], [-10.89, -5.7, 24.5], [-13.18, -6.0, 23.15], [-8.76, -5.32, 22.94], [-10.82, -3.59, 22.67], [-13.1, -3.9, 21.34], [-8.95, -5.37, 20.18], [-11.01, -3.59, 19.61], [-12.48, -5.94, 19.58], [-8.62, -3.11, 18.52], [-16.13, -4.5, 29.32], [-11.04, -7.87, 28.95], [-1.4, 0.03, 28.85], [-8.73, -7.47, 27.59], [-11.04, -7.83, 26.25], [-1.54, 0.04, 26.0], [-15.12, -4.33, 25.8], [-17.39, -4.68, 24.5], [-1.6, 0.11, 23.14], [-15.25, -4.27, 22.94], [-10.07, -7.64, 22.74], [-12.28, -7.92, 21.38], [-15.54, -4.07, 20.18], [-10.35, -7.55, 19.28], [-0.73, 0.31, 19.81], [-7.88, -7.19, 18.17], [-4.58, 1.63, 29.32], [-6.71, 3.36, 28.95], [-7.9, 1.05, 28.85], [-15.23, -6.45, 27.59], [-6.7, 3.4, 26.25], [-8.03, 1.07, 26.0], [-3.57, 1.8, 25.8], [-5.84, 1.45, 24.5], [-8.14, 1.09, 23.21], [-3.65, 1.86, 22.98], [-5.71, 3.59, 22.74], [-7.97, 3.2, 21.43], [-3.81, 1.8, 20.22], [-5.76, 3.74, 19.85], [-6.87, 1.31, 19.81], [-14.87, -7.19, 17.79]], "largest_force_eV_per_A": 0.043}, "notes_on_the_results": {"warnings": ["The joined cell has rearranged, moving an atom of Ag in YAg by 1.2 Å and an atom of Pt in PtSn by 1.9 Å, and another search could end elsewhere."]}, "run_times": ["structure search with the learned potential PET-MAD and D3 (150 atoms): 260 s on 16 vCPUs (AMD EPYC).", "r²SCAN+rVV10 relaxation of a slab in our DFT code, 5 runs (70 to 150 atoms): 51 to 601 s each on 16 vCPUs (Intel Xeon).", "r²SCAN+rVV10 single point of a slab in our DFT code, 5 runs (70 to 150 atoms): 44 to 486 s each on 16 vCPUs (AMD EPYC, Intel Xeon)."]}